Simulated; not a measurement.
{"formula": "CrAs", "space_group": "P6_3/mmc", "property": "the elastic constants, and the bulk, shear and Young's moduli, in HSE06+D3", "method": {"name": "small strains in HSE06, starting from the crystal as relaxed in HSE06+D3", "program": "dft", "run_in": "HSE06+D3", "in_general": "The crystal is relaxed in HSE06, with D3 dispersion if its ground state is in HSE06+D3 or has layers, chains or molecules, and strained slightly along each independent direction, in its magnetic order. Each cell's atoms are relaxed on a coarse k-mesh, and r²SCAN's change of stress on a fine one corrects for that, except in magnetic, correlated or nearly gapless insulators. The moduli are Hill's means at 0 K. The DFT code relaxes the crystal and each strained cell's atoms, and gives the stresses. Our own scripts combine them and fit the constants.", "caveats": ["Those differ slightly, which adds to the error of any difference between the runs, and can by itself fail a check."]}, "caution": "Some of these results are doubtful; see the notes after them.", "structure": {"cell": {"a": 3.716, "c": 5.41}, "sites": [["Cr", "2a", 0, 0, 0], ["As", "2c", "1/3", "2/3", 0.25]], "relaxed_in": "HSE06+D3", "starting_structure": "a measured one from the Crystallography Open Database"}, "values": {"bulk_modulus_in_HSE06+D3_in_GPa": 114, "shear_modulus_in_HSE06+D3_in_GPa": 72, "Young's_modulus_in_HSE06+D3_in_GPa": 179}, "notes_on_the_results": {"notes": ["The DFT code strained the relaxed crystal in HSE06+D3. Its largest moment is 2.98 μB. Its stresses are corrected for a coarse k-mesh by runs of r²SCAN+rVV10. r²SCAN+rVV10 has next to no gap there, so a second coarse mesh checks that correction. HSE06 is poor for d metals. In a magnetic alloy or element, HSE06+D3 has several states of the d orbitals, and one of lower symmetry may lie below this one. In our tests in HSE06 one did in four of eight such metals, by 0.04 to 0.21 eV per atom.", "Elastic constants in GPa (atoms relaxed under strains of about 2%, x along a and y in the plane of a and b, averaged over magnetic domains): C₁₁ = 195, C₁₂ = 86.4, C₁₃ = 78.3, C₃₃ = 160, C₄₄ = 116.", "A polycrystal, by Hill's mean: bulk modulus 114 GPa, shear modulus 72.0 GPa, Young's modulus 179 GPa, Poisson's ratio 0.24.", "With 108 k-points on the coarse mesh in place of 72, the bulk and shear moduli are 114 and 73.0 GPa, and single strains' stiffnesses move by up to 4%.", "Held at HSE06+D3's lattice and not its own, and with its atoms relaxed, r²SCAN+rVV10 gives a bulk modulus of 117 GPa and a shear modulus of 71.2 GPa."], "on_the_method": {"caveats": ["The DFT code strained the relaxed crystal in HSE06+D3. Its largest moment is 2.98 μB. Its stresses are corrected for a coarse k-mesh by runs of r²SCAN+rVV10.", "With 108 k-points on the coarse mesh in place of 72, the bulk and shear moduli are 114 and 73.0 GPa, and single strains' stiffnesses move by up to 4%.", "r²SCAN+rVV10 has next to no gap there, so a second coarse mesh checks that correction. HSE06 is poor for d metals. In a magnetic alloy or element, HSE06+D3 has several states of the d orbitals, and one of lower symmetry may lie below this one. In our tests in HSE06 one did in four of eight such metals, by 0.04 to 0.21 eV per atom."]}}, "run_times": {"this_calculation": ["r²SCAN+rVV10 relaxation in a fixed cell for the elastic constants, 7 runs (8 atoms, 2,574 k-points, spin-polarised): from 4.4 min to 14 min (both of those: 3 steps) on 16 vCPUs, summing to 48 min.", "HSE06+D3 relaxation in a fixed cell for the elastic constants, 7 runs (8 atoms, 72 k-points, spin-polarised): from 2.2 min (2 steps) to 14 min (4 steps) on 16 vCPUs, summing to 54 min.", "r²SCAN+rVV10 single point for the elastic constants, 9 runs (8 atoms, spin-polarised): from 13 s to 17 s (both of those: 72 k-points) on 4 vCPUs (AMD EPYC), summing to 2.2 min.", "r²SCAN+rVV10 single point for the elastic constants, 4 runs (8 atoms, 108 k-points, spin-polarised): 5 to 10 s each on 16 vCPUs, summing to 27 s.", "r²SCAN+rVV10 single point for the elastic constants, 7 runs (8 atoms, 2,574 k-points, spin-polarised): 1.7 to 4.1 min each on 16 vCPUs, summing to 16 min.", "HSE06+D3 single point for the elastic constants, 6 runs (8 atoms, 108 k-points, spin-polarised): 2.8 to 7.9 min each on 16 vCPUs, summing to 26 min.", "Together these used 39 vCPU-hours."]}}